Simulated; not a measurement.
{"property": "core-level binding energies and their shifts (XPS)", "surface": "Si(100)-(2×1), with one Cl on each dimer atom", "species": "imidazole (imidazole), adsorbed whole. 1 of its N is bonded to 1 Si of the surface. Within the slab 1 Si–Cl bond opened and 1 Si–Cl bond formed.", "structure_from": "r²SCAN+rVV10 in our DFT code relaxed it, after a search with a learned potential. It's the lowest structure found in which the adsorbate stays whole, and its reactions, which may lead lower, weren't searched for. In that functional it lies at -0.51 eV from the clean slab and the free adsorbate.", "series": ["Core levels after adsorption of aromatic rings on Si(100)-(2×1), with one Cl on each dimer atom, changing the ring", "Core levels after adsorption of imidazole on Si(100), changing how the surface is ended"], "slab": "The slab was cut from the bulk crystal, with 7 atomic layers and an H-capped back. The lowest 2 layers and their H are held. Here its cell has 56 Si, 20 H, 8 Cl, 3 C and 2 N in all, on 1.18 nm², which makes 0.85 of the added species per nm².", "definition": "A binding energy is the energy that takes one electron out of that atom's core shell, with the other electrons relaxed and the nuclei held, as in the main line of an X-ray photoelectron spectrum (XPS). It counts from the clean face's vacuum level, with the substrate's own lines held where they are on the clean face, as spectra are aligned in practice. A measured spectrum counts from the sample's Fermi level, and so lies several eV lower, so it's the distances between the lines here, the substrate's included, that compare with one. A shift is this line less the other, so that a positive one is a higher binding energy. Its initial-state part is the change in the depth of the shell's Kohn–Sham level without a hole, and its final-state part is the rest, which is negative where the hole is better screened. Satellites, multiplets and vibrations are left out.", "method": "Plane-wave PAW DFT in VASP 6.6.1, in r²SCAN, HSE06 and PBEsol, all on that one structure, with a cutoff of 450 eV, real-space projectors, Gaussian smearing of 0.05 eV, a shifted 2×2 mesh, and the Coulomb kernel cut off across the vacuum. The PAW files are Si_GW, H, Cl_GW, C and N_GW. Each energy is the difference of two self-consistent total energies, with and without the hole (ΔSCF). The hole is spherical and has no spin, and the rest of the core is frozen. The runs have no spin. The electron leaves the slab. Our own classical correction turns the thin slab, with a hole in every cell, into a thick solid with one hole. It treats the hole as a charge in a layered dielectric (after Komsa and Pasquarello, Phys. Rev. Lett. 110, 095505, 2013), whose permittivity is the slab's own answer to a field in r²SCAN. With a hole the bands' fillings are held, with few or no empty bands, so VASP's warnings of too few bands and of their order are expected. The energy is minimised until a step gains under 3 meV, or for at most 16 steps (twice, if those still gain over 30), in PBEsol from the ground state's orbitals, and then in each other functional from the last one's. That aims at the state which grows out of the ground state, though where the hole pulls an empty level down, electrons can drift into it. HSE06 took one point of that mesh, plus r²SCAN's change from there to the whole mesh. Charges are Bader's, from critic2, and count the hole's own. They're only a rough guide to a shift, since a hole makes its atom's basin swell, and the border between two atoms of one element moves easily. So a species' gain of Bader electrons overstates what the hole draws from the slab, most of all where its atom is bonded to the surface. A bond here is a distance within about 0.4 Å of the sum of two covalent radii.", "scale": "The calculation gives only differences, so each functional is made to match one measured line of each element, which no shift depends on: N 1s at 405.52 eV in NH3 gas (as given by Jana and Herbert, 2023); C 1s at 290.84 eV in CH4 gas (as given by Wang and Chong, 2025); Si 2p3/2 at 107.1 eV in SiH4 gas (our estimate from the 107.3 eV that Ozaki et al., 2016 give for Si 2p, which we take for the doublet's centre); Cl 2p3/2 at 207.39 eV in HCl gas (as given by Beach, 1985).", "known_errors": "Our lab check was on bare and ended faces of Si, Ge, diamond and SiC, small organic molecules on Si and Ge, and bare III–V faces. r²SCAN missed 31 measured shifts between two lines of one element in one sample by 0.12 eV on average, or 25% of their mean size (HSE06 by 0.12 eV and PBEsol by 0.14 eV), and by 0.6 at most, and had the right sign in 24 of the 25 of 0.2 eV or more. It missed 6 distances between lines of unlike elements by 0.17 eV on average, or 0.06% (HSE06 by 0.16 eV and PBEsol by 0.24 eV), and by 0.3 at most. In a change of those from one species or surface to another it missed by 0.23 eV, or 25% of the changes' mean size. That met our own marks. On the molecules by which we chose the PAW files, r²SCAN's shifts differed on average from those of all-electron PySCF, whose whole core relaxes, by 0.04 eV for N (1%; 8 molecules; 0.02 eV in the final-state part alone), 0.05 eV for C (1%; 10 molecules; 0.03 eV in the final-state part alone), 0.18 eV for Si (7%; 6 molecules; 0.11 eV in the final-state part alone) and 0.09 eV for Cl (3%; 7 molecules; 0.03 eV in the final-state part alone). In tests on a few insulators and semiconductors, a line moved by 0.03 eV on average and 0.16 at most with the holes twice as far apart, at the same coverage (21 holes, in PBEsol); by 0.03 eV on average and 0.10 at most with a thicker slab (9 holes, in PBEsol); by 0.01 eV on average and 0.08 at most with a finer k-mesh (15 holes, in PBEsol); by 0.03 eV on average and 0.13 at most with a cutoff of 600 eV and exact projectors (9 holes, in r²SCAN). No shift of a surface species from a free molecule was checked against measurements, and such a one also has the error of the face's vacuum level. The lines are for this coverage, and include the field of the species in the other cells. In three PBEsol tests outside metals, a quarter of the coverage moved a line by 0.14 to 0.37 eV, or 14 to 27% of the species' change to the vacuum level. A line also depends on its structure: bonds 0.02 Å shorter moved one molecule's Hf 4f by 0.22 eV.", "substrate": {"about": "Its own lines are of a hole on one atom near the clean slab's middle, which is only 6 Å under its outermost atoms, moved by their initial-state shifts to the mean of that element's atoms there.", "binding_energy_eV": {"Si 2p3/2": {"r²SCAN": 104.93, "HSE06": 105.07, "PBEsol": 105.01}}, "standard_deviation_of_those_atoms'_levels_in_r²SCAN_eV": {"Si": 0.14}, "electronic_permittivity_in_the_slab's_middle_in_r²SCAN": 11.8, "change_of_the_vacuum_level_from_the_clean_face's_in_r²SCAN_eV": -1.43}, "lines": [{"line": "N 1s", "atom": "N1", "which_is": "N in imidazole, bonded to 2 C, and to Si of the surface", "atoms_like_it_with_itself": 1, "bond_lengths_ang": {"C": [1.33, 1.39], "surface Si": [1.83]}, "height_over_the_clean_face's_outermost_heavy_atom_ang": -0.2, "binding_energy_eV": {"r²SCAN": 406.31, "HSE06": 406.39, "PBEsol": 406.25}, "shifts": [{"from": "free imidazole's N bonded to 2 C", "eV": {"r²SCAN": 1.98, "HSE06": 2.01, "PBEsol": 1.81}, "initial-state_part_in_r²SCAN_eV": 4.17, "final-state_part_in_r²SCAN_eV": -2.19}], "in_r²SCAN": {"bader_charge_without_and_with_the_hole_e": [-1.55, -1.34], "species'_gain_of_bader_electrons_with_the_hole": 0.25, "correction_for_the_hole's_images_already_included_eV": 2.79}}, {"line": "C 1s", "atom": "C2", "which_is": "C in imidazole, bonded to H and 2 N", "atoms_like_it_with_itself": 1, "bond_lengths_ang": {"H": [1.08], "N": [1.33, 1.33]}, "height_over_the_clean_face's_outermost_heavy_atom_ang": 0.1, "doubt": "Its energy was slow to settle, probably as electrons drifted into a level that the hole pulls down. So every functional's value may include some or all of that transfer, and a measured line may be split, or lie higher. ", "binding_energy_eV": {"r²SCAN": 292.69, "HSE06": 292.91, "PBEsol": 292.6}, "shifts": [{"from": "free imidazole's C bonded to H and 2 N", "eV": {"r²SCAN": 0.77, "HSE06": 0.9, "PBEsol": 0.65}, "initial-state_part_in_r²SCAN_eV": 3.08, "final-state_part_in_r²SCAN_eV": -2.31}], "in_r²SCAN": {"bader_charge_without_and_with_the_hole_e": [1.13, -0.18], "species'_gain_of_bader_electrons_with_the_hole": 0.39, "correction_for_the_hole's_images_already_included_eV": 2.76}}, {"line": "N 1s", "atom": "N3", "which_is": "N in imidazole, bonded to H and 2 C", "atoms_like_it_with_itself": 1, "bond_lengths_ang": {"H": [1.01], "C": [1.33, 1.38]}, "height_over_the_clean_face's_outermost_heavy_atom_ang": 1.4, "doubt": "Its energy was slow to settle, probably as electrons drifted into a level that the hole pulls down. So every functional's value may include some or all of that transfer, and a measured line may be split, or lie higher. ", "binding_energy_eV": {"r²SCAN": 407.45, "HSE06": 407.54, "PBEsol": 407.33}, "shifts": [{"from": "free imidazole's N bonded to H and 2 C", "eV": {"r²SCAN": 0.71, "HSE06": 0.77, "PBEsol": 0.53}, "initial-state_part_in_r²SCAN_eV": 2.57, "final-state_part_in_r²SCAN_eV": -1.86}], "in_r²SCAN": {"bader_charge_without_and_with_the_hole_e": [-1.37, -1.26], "species'_gain_of_bader_electrons_with_the_hole": 0.27, "correction_for_the_hole's_images_already_included_eV": 2.91}}, {"line": "C 1s", "atom": "C4", "which_is": "C in imidazole, bonded to H, C and N", "atoms_like_it_with_itself": 2, "bond_lengths_ang": {"H": [1.08], "C": [1.36], "N": [1.39]}, "height_over_the_clean_face's_outermost_heavy_atom_ang": 0.9, "doubt": "Its energy was slow to settle, probably as electrons drifted into a level that the hole pulls down. So every functional's value may include some or all of that transfer, and a measured line may be split, or lie higher. ", "binding_energy_eV": {"r²SCAN": 291.79, "HSE06": 291.89, "PBEsol": 291.72}, "shifts": [{"from": "free imidazole's C bonded to H, C and N (the one at 290.84 eV in r²SCAN, 1.37 and 1.37 Å from its heavy neighbours)", "eV": {"HSE06": 1.0, "PBEsol": 0.8}, "initial-state_part_in_r²SCAN_eV": 2.84, "final-state_part_in_r²SCAN_eV": -1.89}], "in_r²SCAN": {"bader_charge_without_and_with_the_hole_e": [0.35, -0.78], "species'_gain_of_bader_electrons_with_the_hole": 0.24, "range_of_the_like_atoms'_initial-state_shifts_from_this_one_eV": [0.0, 0.18], "correction_for_the_hole's_images_already_included_eV": 2.91}}, {"line": "Si 2p3/2", "atom": "Si5", "which_is": "surface Si bonded to 3 Si, and to N of the species", "atoms_like_it_with_itself": 1, "bond_lengths_ang": {"Si": [2.35, 2.35, 2.4], "species N": [1.83]}, "height_over_the_clean_face's_outermost_heavy_atom_ang": -2.0, "binding_energy_eV": {"r²SCAN": 105.94, "HSE06": 106.1, "PBEsol": 105.94}, "shifts": [{"from": "the substrate's own line", "eV": {"r²SCAN": 1.02, "HSE06": 1.03, "PBEsol": 0.93}, "initial-state_part_in_r²SCAN_eV": 0.79, "final-state_part_in_r²SCAN_eV": 0.23}], "in_r²SCAN": {"bader_charge_without_and_with_the_hole_e": [0.46, -0.46], "correction_for_the_hole's_images_already_included_eV": 2.51}}, {"line": "Cl 2p3/2", "atom": "Cl6", "which_is": "surface Cl bonded to Si", "atoms_like_it_with_itself": 1, "bond_lengths_ang": {"Si": [2.52]}, "height_over_the_clean_face's_outermost_heavy_atom_ang": -1.1, "binding_energy_eV": {"r²SCAN": 202.76, "HSE06": 202.73, "PBEsol": 202.83}, "in_r²SCAN": {"bader_charge_without_and_with_the_hole_e": [-0.7, -0.05], "correction_for_the_hole's_images_already_included_eV": 2.56}}, {"line": "Si 2p3/2", "atom": "Si7", "which_is": "surface Si bonded to 4 Si and Cl", "atoms_like_it_with_itself": 1, "bond_lengths_ang": {"Si": [2.35, 2.36, 2.38, 2.48], "Cl": [2.52]}, "height_over_the_clean_face's_outermost_heavy_atom_ang": -2.9, "binding_energy_eV": {"r²SCAN": 105.23, "HSE06": 105.42, "PBEsol": 105.3}, "shifts": [{"from": "the substrate's own line", "eV": {"r²SCAN": 0.31, "HSE06": 0.35, "PBEsol": 0.29}, "initial-state_part_in_r²SCAN_eV": 0.28, "final-state_part_in_r²SCAN_eV": 0.03}], "in_r²SCAN": {"bader_charge_without_and_with_the_hole_e": [0.47, -1.11], "correction_for_the_hole's_images_already_included_eV": 2.46}}], "agreement_of_the_functionals": {"shifts_whose_sign_they_agree_on": 6, "shifts_whose_sign_they_disagree_on": 0, "their_mean_span": "0.18 eV, or 18% of the shifts' mean size"}, "clean_face's_top_atoms'_binding_energies_in_r²SCAN_eV": ["Cl bonded to Si, 0.0 Å deep: 204.56", "Si bonded to Cl and 3 Si, 1.9 Å deep: 105.80", "Si bonded to 4 Si, 3.2 Å deep: 104.85"], "structure": {"about": "In Å, with z along the outward normal. The atoms with lines are numbered, and the rest of the species and the slab's nearest atoms follow.", "cell_ang": [[10.872, 0.0, 0.0], [0.0, 10.872, 0.0], [0.0, 0.0, 24.0]], "atoms": ["N1 0.00 0.00 0.00", "C2 -1.22 0.41 0.34", "N3 -1.21 0.81 1.60", "C4 0.82 0.20 1.10", "Si5 0.53 -0.26 -1.73", "Cl6 0.03 2.95 -0.86", "Si7 1.32 1.75 -2.66", "C 0.07 0.70 2.10", "H 1.87 -0.04 1.07", "H 0.32 0.99 3.11", "H -2.01 1.21 2.07", "H -2.09 0.42 -0.30", "Si -1.31 -1.09 -2.94", "Si 3.29 2.53 -1.63", "Si -0.02 3.07 -4.13", "Si 2.25 -1.93 -1.74", "Si 2.63 0.43 -4.30", "Cl 2.80 -2.46 0.19", "Si -1.42 4.46 -2.81", "Cl -3.13 3.23 0.36", "Cl -2.78 -2.41 0.22", "Cl -5.36 0.22 0.19", "Cl 3.16 3.02 0.38", "Cl -0.06 6.10 0.33", "Si 0.00 -2.38 -4.41", "Si -3.31 3.62 -1.69", "Si -0.53 6.32 -1.67", "Si -4.14 1.78 -2.92"]}, "run_times": ["the ground state of a slab in VASP, in PBEsol and then r²SCAN, with its answer to a field (89 atoms): 466 s on 16 vCPUs (Intel Xeon).", "the ground state of a slab in VASP, in PBEsol and then r²SCAN and then HSE06 (89 atoms): 667 s on 16 vCPUs (AMD EPYC).", "a core hole of a slab in VASP, in PBEsol and then r²SCAN, 7 runs (89 atoms): 264 to 561 s each on 16 vCPUs (AMD EPYC, Intel Xeon).", "a core hole of a slab in VASP, in PBEsol and then r²SCAN and then HSE06, 7 runs (89 atoms): 451 to 671 s each on 16 vCPUs (AMD EPYC, Intel Xeon)."]}